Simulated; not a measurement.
{"title": "First ligand exchange, on hydroxylated monoclinic HfO₂(-111), with 2.3 terminal OH and 2.3 bridging OH per nm²: HfCp₂Me₂ binds at O–H and loses Me as CH₄", "sort": "first ligand exchange", "process": "Steps of this sort occur in a precursor's half-cycle of atomic layer deposition. These molecules and this surface are one of many combinations that were calculated for comparison, and need not be a working process.", "equation": "O–H* + HfCp₂Me₂ → O–Hf(C₅H₅)₂Me* + CH₄", "notation": "A star marks what is bound to the surface. Cp is cyclopentadienyl and Me is methyl.", "surface": "hydroxylated monoclinic HfO₂(-111), with 2.3 terminal OH and 2.3 bridging OH per nm²", "molecules": ["HfCp₂Me₂, bis(cyclopentadienyl)dimethylhafnium", "CH₄, methane"], "series": [{"series": "on several surfaces: HfCp₂Me₂ binds at X–H and loses Me as CH₄", "what_changes": "the surface", "here": "hydroxylated monoclinic HfO₂(-111), with 2.3 terminal OH and 2.3 bridging OH per nm²"}, {"series": "on hydroxylated monoclinic HfO₂(-111), with 2.3 terminal OH and 2.3 bridging OH per nm²: Hf(C₅H₅)₂L₂ binds at O–H and loses L as HL", "what_changes": "the ligand L", "here": "Me"}, {"series": "on hydroxylated monoclinic HfO₂(-111), with 2.3 terminal OH and 2.3 bridging OH per nm²: a precursor of Hf binds at O–H and loses Me as CH₄", "what_changes": "the rest of the precursor", "here": "HfCp₂Me₂"}], "method": {"slab": "The slab was cut from the bulk crystal, with 3 trilayers, of which the lowest is held. Water was split on it, at places that were sought with the learned potential PET-MAD and ranked in r²SCAN+rVV10. Its back has the same ending, which is held too. The cell has r²SCAN+rVV10's own lattice constants. A terminal OH can lean over to bridge two Hf at almost no change of energy, so an adsorbate can move it. On the like face of ZrO₂ every OH is bridging. For this record DFT relaxed all but the 45 held atoms of the slab's 126 (Hf₃₆H₁₂O₇₈), in a periodic cell of 11.87 by 12.09 Å at 114° (1.31 nm²) that is 30 Å high.", "dft": "Plane-wave PAW DFT in our DFT code, with a cutoff of 540 eV (around which the plane waves fade out), the Γ point alone, Gaussian smearing of 0.01 eV and a dipole correction. Each gas is one molecule in a box, at the same cutoff. Structures were converged on r²SCAN+rVV10's own forces, to 0.03 eV/Å unless a doubt says otherwise, by our optimiser, in which a learned potential only chooses the next point. Each energy is then a single point with a search for lower electronic states, magnetic ones included. The values in HSE06-D3(BJ), rev-vdW-DF2, RPBE and ωB97M-V are such single points on r²SCAN+rVV10's structures, and not those methods' own minima or saddles. RPBE has no dispersion term, so can put a state that dispersion binds, as it does a large adsorbed molecule, far too high.", "search": "Paths were searched with the potential PET-MAD (PET-MAD-S 1.6, learned from r²SCAN without spin), with D3(BJ) added. From 26 choices of reacting atoms it relaxed 224 poses with the bonds half made, tried to climb from 33 of them to saddles, and drove the bonds from 20 other starts, and found 39 paths, repeats included. The choices were of these sorts: at an OH bonded to one Hf, with that group's own hydrogen; at an OH bonded to two Hf, with that group's own hydrogen; at an OH bonded to two Hf, with the proton of a neighbour, an OH bonded to one Hf; at an OH bonded to one Hf, with the proton of a neighbour, an OH bonded to two Hf; at an O atom bonded to three Hf, with the proton of a neighbour, an OH bonded to two Hf; at an O atom bonded to three Hf, with the proton of a neighbour, an OH bonded to one Hf; at an OH bonded to one Hf, with that group's own hydrogen, from a start that also touches an O atom bonded to three Hf; at an OH bonded to two Hf, with that group's own hydrogen, from a start that also touches an OH bonded to one Hf; and 2 more. A second learned potential made 183 further searches for saddles and relaxed 200 poses of the adsorbed gas. The path that is given began as the second potential's proposal. 5 of the lowest paths were then tried in DFT. The record gives one that runs downhill from the gas if there is one, and otherwise the lowest, preferring those without side reactions. Each saddle has a negative curvature in DFT, and was followed down on both sides. A lower path, or another reaction altogether, may exist. Any barrier between the gas and the path's start wasn't searched for in DFT.", "zero_point_terms": "They are harmonic, from the vibrations of 8 atoms at and around the reacting bonds, with all the others held. Each is for r²SCAN+rVV10's own states, and needn't suit a method whose value is between others. None is given for a value whose free molecule isn't wholly among those atoms.", "warnings": "The optimiser's points go through the program's interface for dynamics, which can warn of a trajectory's energy whenever the search jumps to an unrelated structure. A real change of electronic state at a given structure shows against its single point, and is then listed as a doubt."}, "known_errors": ["This sort of step missed our check against measurements. Against 4 measured apparent activation energies, of silanes with silica's OH and of water with Al–CH₃, with zero-point terms added, r²SCAN+rVV10 was off by 0.27 eV on average (31% of their mean size), and too low in 2. On the same structures the error was 0.26 eV (30%) in HSE06-D3(BJ), 0.28 eV (33%) in rev-vdW-DF2, 0.48 eV (56%) in RPBE. Of 5 differences over 0.3 eV between those cases, r²SCAN+rVV10 had the right sign in 3, and was off by 0.45 eV (55%) on average. One reference was measured in supercritical CO₂, and one is our slope through two measured rates. No barrier of a metal precursor, or on a nitride, was checked. As a rough test of energies, one molecule's ligand exchanges in r²SCAN+rVV10 released this share of a whole cycle's measured heat, which includes the film's condensation: 72% for Al₂O₃.", "In 97 random steps of this kind, searched with one potential, a second search with twice the tries found a path more than 0.1 eV lower, or one with no barrier, in 16, where barriers averaged 0.9 eV. Three slower ones hadn't ended, and neither search can find a mechanism that wasn't among its routes.", "On our structures, mostly of non-metals, VASP's single points repeated 133 of r²SCAN+rVV10's barriers to 0.008 eV on average (1% of their mean size), and 159 reaction energies to 0.012 eV (1%). A finer k-mesh moved such values by under 0.01 eV on average (under 1%), and by 0.17 eV at most.", "Energies are electronic ones, extrapolated to no smearing, with no zero-point, thermal or entropy terms and no spin–orbit coupling. They hold for this slab and coverage, and the slab's size wasn't varied for this case."], "reacting_bonds": {"site_and_mechanism": "at an OH bonded to one Hf, with that group's own hydrogen", "bonds_to_form": ["H124–C148", "Hf127–O121"], "bonds_to_break": ["O121–H124", "Hf127–C148"]}, "outcome": "One saddle was found on the path.", "values": [{"quantity": "barrier", "definition": "The energy of the saddle less that of the adsorbed complex. The path itself starts 0.20 eV above the latter, and no barrier between those two was calculated.", "eV": {"r²SCAN+rVV10": 0.42, "HSE06-D3(BJ)": 0.4, "rev-vdW-DF2": 0.36, "RPBE": 0.61, "ωB97M-V": 0.53}, "agreement": "The slab's 4 methods with dispersion span 0.17 eV, or 40% of r²SCAN+rVV10's value.", "zero_point_term_to_add_eV": {"r²SCAN+rVV10": -0.11}}, {"quantity": "saddle's energy from the gas", "definition": "The energy of the saddle less that of the reactants apart. It's negative where the saddle lies below the gas's level.", "eV": {"r²SCAN+rVV10": -0.8, "HSE06-D3(BJ)": -0.98, "rev-vdW-DF2": -0.55, "RPBE": 1.12, "ωB97M-V": -0.77}, "agreement": "The slab's 4 methods with dispersion agree on the sign, and span 0.43 eV, or 54% of r²SCAN+rVV10's value. RPBE, without dispersion, has the opposite sign to r²SCAN+rVV10."}, {"quantity": "reverse barrier", "definition": "The energy of the saddle less that of the path's end.", "eV": {"r²SCAN+rVV10": 2.14, "HSE06-D3(BJ)": 2.12, "rev-vdW-DF2": 2.05, "RPBE": 2.03, "ωB97M-V": 2.23}, "agreement": "The slab's 4 methods with dispersion span 0.18 eV, or 8% of r²SCAN+rVV10's value.", "zero_point_term_to_add_eV": {"r²SCAN+rVV10": -0.11}}, {"quantity": "largest rise", "definition": "Each method's own largest rise from one state to a later one, between the reactants and the products, among the states that it calculated. In r²SCAN+rVV10 it's from the adsorbed complex to the saddle.", "eV": {"r²SCAN+rVV10": 0.42, "HSE06-D3(BJ)": 0.4, "rev-vdW-DF2": 0.36, "RPBE": 1.12, "ωB97M-V": 0.53}, "agreement": "The slab's 4 methods with dispersion span 0.17 eV, or 40% of r²SCAN+rVV10's value.", "zero_point_term_to_add_eV": {"r²SCAN+rVV10": -0.11}}, {"quantity": "adsorption energy", "definition": "The energy of the adsorbed complex less that of the reactants apart. It's negative where the gas binds, before it reacts. Only places near the reacting sites were searched.", "eV": {"r²SCAN+rVV10": -1.22, "HSE06-D3(BJ)": -1.37, "rev-vdW-DF2": -0.91, "RPBE": 0.52, "ωB97M-V": -1.29}, "agreement": "The slab's 4 methods with dispersion agree on the sign, and span 0.46 eV, or 38% of r²SCAN+rVV10's value. RPBE, without dispersion, has the opposite sign to r²SCAN+rVV10."}, {"quantity": "reaction energy", "definition": "The energy of the products apart less that of the reactants apart. It's negative where the step releases energy. The surface after was relaxed from this path's end, and may not be in its lowest form.", "eV": {"r²SCAN+rVV10": -2.57, "HSE06-D3(BJ)": -2.72, "rev-vdW-DF2": -2.33, "RPBE": -1.18, "ωB97M-V": -2.6}, "agreement": "The slab's 4 methods with dispersion agree on the sign, and span 0.39 eV, or 15% of r²SCAN+rVV10's value. RPBE, without dispersion, has the same sign as r²SCAN+rVV10."}, {"quantity": "reaction energy to the lowest product found", "definition": "The same equation's energy, to the lowest product of a separate search over sites and conformers, which a learned potential proposed and DFT relaxed. No path to that product was calculated. This case's series take this value. Its route or site, before it relaxed: at an OH bonded to one Hf, with the proton of a neighbour, an OH bonded to two Hf. In it O115 is bonded to H124, Hf108 and Hf92; O121 is bonded to Hf127 and Hf97; H124 is bonded to O115.", "eV": {"r²SCAN+rVV10": -2.72, "HSE06-D3(BJ)": -2.9, "rev-vdW-DF2": -2.47, "RPBE": -1.31, "ωB97M-V": -2.74}, "agreement": "The slab's 4 methods with dispersion agree on the sign, and span 0.43 eV, or 16% of r²SCAN+rVV10's value. RPBE, without dispersion, has the same sign as r²SCAN+rVV10."}, {"quantity": "reaction energy before anything leaves", "definition": "The energy of the path's end less that of the reactants apart.", "eV": {"r²SCAN+rVV10": -2.94, "HSE06-D3(BJ)": -3.09, "rev-vdW-DF2": -2.61, "RPBE": -0.91, "ωB97M-V": -3.0}, "agreement": "The slab's 4 methods with dispersion agree on the sign, and span 0.48 eV, or 16% of r²SCAN+rVV10's value. RPBE, without dispersion, has the same sign as r²SCAN+rVV10."}, {"quantity": "desorption energy of what leaves", "definition": "The energy of the products apart less that of the path's end. It includes the surface's relaxation afterwards, and no barrier to it was searched for.", "eV": {"r²SCAN+rVV10": 0.37, "HSE06-D3(BJ)": 0.37, "rev-vdW-DF2": 0.28, "RPBE": -0.27, "ωB97M-V": 0.4}, "agreement": "The slab's 4 methods with dispersion agree on the sign, and span 0.12 eV, or 32% of r²SCAN+rVV10's value. RPBE, without dispersion, has the opposite sign to r²SCAN+rVV10.", "zero_point_term_to_add_eV": {"r²SCAN+rVV10": -0.05}}], "rate_constants": {"about": "log₁₀ of rates in s⁻¹ over one saddle at one site, by harmonic transition-state theory. Each takes its method's energies, and r²SCAN+rVV10's quantum vibrations of the atoms that the zero-point terms cover, with those under 50 cm⁻¹ raised to that. The spread is that of the methods with dispersion. It isn't the whole error, since tunnelling, other paths, anharmonic motion and the other atoms' entropy are left out. None is given where a barrier is too low for the theory, or from a molecule that the method binds by under 3kT. They haven't been checked against measurements, and aren't rates of growth or etching.", "tables": [{"of": "From the adsorbed complex over the saddle. The molecule can desorb instead, so this doesn't rank gases by how readily they react.", "rates": [{"celsius": 100, "log10_per_second": {"r²SCAN+rVV10": 8.5, "HSE06-D3(BJ)": 8.8, "rev-vdW-DF2": 9.3, "RPBE": null, "ωB97M-V": 7.1}, "spread_in_decades": 2.2}, {"celsius": 200, "log10_per_second": {"r²SCAN+rVV10": 9.4, "HSE06-D3(BJ)": 9.6, "rev-vdW-DF2": 10.1, "RPBE": null, "ωB97M-V": 8.3}, "spread_in_decades": 1.8}, {"celsius": 300, "log10_per_second": {"r²SCAN+rVV10": 10.0, "HSE06-D3(BJ)": 10.2, "rev-vdW-DF2": 10.5, "RPBE": null, "ωB97M-V": 9.1}, "spread_in_decades": 1.4}, {"celsius": 400, "log10_per_second": {"r²SCAN+rVV10": 10.4, "HSE06-D3(BJ)": 10.6, "rev-vdW-DF2": 10.9, "RPBE": null, "ωB97M-V": 9.6}, "spread_in_decades": 1.3}]}, {"of": "Backwards from the path's end over the saddle. The molecule can desorb instead, so this doesn't rank gases by how readily they react.", "rates": [{"celsius": 100, "log10_per_second": {"r²SCAN+rVV10": -15.8, "HSE06-D3(BJ)": -15.6, "rev-vdW-DF2": -14.7, "RPBE": null, "ωB97M-V": -17.1}, "spread_in_decades": 2.4}, {"celsius": 200, "log10_per_second": {"r²SCAN+rVV10": -10.1, "HSE06-D3(BJ)": -9.9, "rev-vdW-DF2": -9.2, "RPBE": null, "ωB97M-V": -11.1}, "spread_in_decades": 1.9}, {"celsius": 300, "log10_per_second": {"r²SCAN+rVV10": -6.4, "HSE06-D3(BJ)": -6.2, "rev-vdW-DF2": -5.6, "RPBE": null, "ωB97M-V": -7.2}, "spread_in_decades": 1.6}, {"celsius": 400, "log10_per_second": {"r²SCAN+rVV10": -3.7, "HSE06-D3(BJ)": -3.6, "rev-vdW-DF2": -3.1, "RPBE": null, "ωB97M-V": -4.4}, "spread_in_decades": 1.3}]}]}, "states": {"about": "All of these are r²SCAN+rVV10's, unless a key names another method. An atom's number is its place in the cell, and a bonded neighbour is any atom within about 1.3 times the sum of the covalent radii, which at a saddle can be a mere contact. Energies count from the surface before the step, with any arriving gas far away. An imaginary wavenumber is from DFT's curvature along a direction that the optimiser's model gave, so its size is a lower limit. Stiff vibrations are the harmonic ones above 1300 cm⁻¹, of the atoms around the reacting bonds alone. A slab's gap and edges are those of the whole thin slab at its k-points, surface states and underside included, so they aren't the material's own. Where a molecule has no bound empty level, its LUMO is a state of its box. The dipole is the whole cell's, and is positive where its positive end is on top.", "in_order": [{"state": "the surface before the step", "is": "a minimum", "lengths_Å": {"O121–H124": 0.96}, "stiff_vibrations_per_cm": [3840], "bonded_neighbours_Å": {"O121": "H124 0.96, Hf97 2.03", "H124": "O121 0.96"}, "bader_charges_e": {"O121": -1.25, "H124": 0.57}, "gap_eV": {"r²SCAN+rVV10": 4.86, "HSE06-D3(BJ)": 5.98}, "band_edges_from_the_vacuum_eV": {"r²SCAN+rVV10": {"highest_filled": -7.01, "lowest_empty": -2.15}, "HSE06-D3(BJ)": {"highest_filled": -7.74, "lowest_empty": -1.76}}, "dipole_e_Å": 0.01}, {"state": "the arriving gas", "is": "a molecule of HfC₁₂H₁₆", "lengths_Å": {"Hf127–C148": 2.24}, "stiff_vibrations_per_cm": [1437, 1439, 2991, 3062, 3067], "bonded_neighbours_Å": {"Hf127": "12 C at 2.24 to 2.53", "C148": "H150 1.10, H149 1.10, H151 1.10, Hf127 2.24"}, "bader_charges_e": {"Hf127": 2.17, "C148": -0.46}, "homo_lumo_gap_eV": {"r²SCAN+rVV10": 4.42, "HSE06-D3(BJ)": 5.3}}, {"state": "the adsorbed complex", "is": "a minimum off the path, the lowest that was found with the gas whole, which may lie at another site", "energy_eV": -1.22, "lengths_Å": {"Hf127–C148": 2.26, "H151–Hf107": 2.35, "C148–Hf107": 2.79}, "stiff_vibrations_per_cm": [1402, 1435, 2955, 3093, 3150, 3827], "bonded_neighbours_Å": {"Hf107": "O83 2.03, O96 2.07, O85 2.15, O109 2.16, O116 2.17, O114 2.22, C148 2.79", "Hf127": "12 C at 2.26 to 2.54", "C148": "H150 1.09, H149 1.09, H151 1.10, Hf127 2.26, Hf107 2.79", "H151": "C148 1.10"}, "bader_charges_e": {"Hf107": 2.71, "Hf127": 2.18, "C148": -0.5, "H151": -0.05, "sum over the atoms from the gas": 0.08}, "gap_eV": {"r²SCAN+rVV10": 4.05, "HSE06-D3(BJ)": 4.87}, "dipole_e_Å": 0.67, "other_bonds_since_the_reactants": "Hf107–C148 formed"}, {"state": "the path's start", "is": "a minimum", "energy_eV": -1.02, "lengths_Å": {"H124–C148": 2.02, "Hf127–O121": 2.33, "O121–H124": 0.97, "Hf127–C148": 2.36}, "other_bonds_since_the_reactants": "Hf101–C152 and Hf101–H153 formed"}, {"state": "the saddle", "is": "a saddle", "energy_eV": -0.8, "lengths_Å": {"H124–C148": 1.48, "Hf127–O121": 2.19, "O121–H124": 1.13, "Hf127–C148": 2.6}, "angles_deg": {"O121–H124–C148": 167, "Hf127–C148–H124": 54, "H124–O121–Hf127": 71, "C148–Hf127–O121": 65}, "imaginary_wavenumber_per_cm": 788, "stiff_vibrations_per_cm": [1470, 1475, 1815, 2984, 3058, 3097], "bonded_neighbours_Å": {"O121": "H124 1.13, Hf97 2.03, Hf127 2.19", "H124": "O121 1.13, Hf127 2.11", "Hf127": "H124 2.11, O121 2.19, 12 C at 2.33 to 2.60", "C148": "H151 1.09, H150 1.10, H149 1.10, Hf127 2.60"}, "bader_charges_e": {"O121": -1.31, "H124": 0.49, "Hf127": 2.24, "C148": -0.45}, "gap_eV": {"r²SCAN+rVV10": 3.37, "HSE06-D3(BJ)": 4.24}, "dipole_e_Å": 0.35, "other_bonds_since_the_reactants": "Hf101–C152 formed"}, {"state": "the path's end", "is": "a minimum", "energy_eV": -2.94, "lengths_Å": {"H124–C148": 1.09, "Hf127–O121": 1.95, "O121–H124": 2.66, "Hf127–C148": 4.29}, "stiff_vibrations_per_cm": [1336, 1362, 1544, 1574, 2983, 3093, 3106, 3142], "bonded_neighbours_Å": {"O121": "Hf127 1.95, Hf97 2.02", "H124": "C148 1.09", "Hf127": "O121 1.95, 11 C at 2.27 to 2.56", "C148": "H151 1.09, H150 1.09, H124 1.09, H149 1.09"}, "bader_charges_e": {"O121": -1.29, "H124": 0.0, "Hf127": 2.28, "C148": -0.04}, "gap_eV": {"r²SCAN+rVV10": 3.89, "HSE06-D3(BJ)": 4.72}, "dipole_e_Å": 0.41}, {"state": "the surface after the step", "is": "a minimum", "lengths_Å": {"Hf127–O121": 1.95}, "bonded_neighbours_Å": {"O121": "Hf127 1.95, Hf97 2.02", "Hf127": "O121 1.95, 11 C at 2.27 to 2.56"}, "bader_charges_e": {"O121": -1.29, "Hf127": 2.28}, "gap_eV": {"r²SCAN+rVV10": 3.85, "HSE06-D3(BJ)": 4.68}, "band_edges_from_the_vacuum_eV": {"r²SCAN+rVV10": {"highest_filled": -5.57, "lowest_empty": -1.71}, "HSE06-D3(BJ)": {"highest_filled": -5.99, "lowest_empty": -1.31}}, "dipole_e_Å": 0.36}, {"state": "the leaving gas", "is": "a molecule of CH₄", "lengths_Å": {"H124–C148": 1.09}, "bonded_neighbours_Å": {"H124": "C148 1.09", "C148": "H149 1.09, H150 1.09, H151 1.09, H124 1.09"}, "bader_charges_e": {"H124": -0.01, "C148": 0.02}, "homo_lumo_gap_eV": {"r²SCAN+rVV10": 9.74, "HSE06-D3(BJ)": 10.18}}]}, "structures": {"about": "Positions in Å of the reacting groups and the atoms that hold them, with the vacuum along +z. The slab is periodic in its plane, so two bonded atoms may be printed a cell apart. The minima and saddles are r²SCAN+rVV10's.", "the path's start": "Hf97 8.24 9.32 14.75; Hf101 5.13 10.58 14.93; O121 8.07 9.04 16.83; H124 8.96 8.76 17.08; Hf127 7.45 9.54 19.02; C128 7.47 12.07 19.29; C129 7.44 11.50 20.58; C130 8.66 10.80 20.78; C131 9.45 10.97 19.62; C132 8.71 11.73 18.69; H133 6.69 12.66 18.83; H134 6.63 11.58 21.28; H135 8.95 10.26 21.66; H136 10.44 10.57 19.47; H137 9.03 12.03 17.70; C138 7.04 7.52 20.51; C139 6.40 8.62 21.12; C140 5.35 9.04 20.27; C141 5.31 8.16 19.16; C142 6.36 7.24 19.29; H143 7.89 6.99 20.89; H144 6.68 9.07 22.05; H145 4.67 9.86 20.45; H146 4.59 8.22 18.35; H147 6.61 6.45 18.60; C148 9.38 8.18 18.97; H149 10.22 8.55 18.35; H150 9.15 7.17 18.61; H151 9.81 8.06 19.97; C152 5.88 10.46 17.49; H153 5.73 9.55 16.91; H154 6.41 11.25 16.97; H155 4.95 10.80 17.94", "the saddle": "Hf97 8.25 9.31 14.79; Hf101 5.14 10.57 14.89; O121 8.02 8.96 16.78; H124 8.86 8.56 17.42; Hf127 7.61 9.46 18.87; C128 7.71 11.97 19.27; C129 7.80 11.33 20.52; C130 9.02 10.61 20.56; C131 9.69 10.84 19.34; C132 8.88 11.66 18.53; H133 6.90 12.59 18.93; H134 7.07 11.39 21.31; H135 9.39 10.02 21.39; H136 10.65 10.42 19.06; H137 9.10 12.01 17.54; C138 7.44 7.51 20.45; C139 6.66 8.53 21.03; C140 5.56 8.79 20.18; C141 5.64 7.88 19.10; C142 6.79 7.10 19.26; H143 8.35 7.10 20.85; H144 6.88 9.05 21.95; H145 4.80 9.53 20.34; H146 4.93 7.82 18.29; H147 7.13 6.32 18.59; C148 9.72 8.00 18.49; H149 10.62 8.32 17.95; H150 9.55 6.94 18.28; H151 9.97 8.08 19.55; C152 5.91 10.47 17.65; H153 5.55 9.61 17.06; H154 6.37 11.25 17.04; H155 5.06 10.89 18.19", "the path's end": "Hf97 8.25 9.29 14.85; Hf101 5.15 10.56 14.86; O121 8.00 8.82 16.80; H124 10.19 7.45 17.41; Hf127 7.58 9.41 18.61; C128 8.18 11.71 19.51; C129 8.70 10.79 20.44; C130 9.71 10.03 19.79; C131 9.84 10.52 18.47; C132 8.89 11.55 18.29; H133 7.39 12.42 19.68; H134 8.39 10.68 21.46; H135 10.30 9.24 20.23; H136 10.51 10.10 17.73; H137 8.71 12.12 17.40; C138 7.72 7.51 20.25; C139 6.75 8.39 20.79; C140 5.64 8.40 19.94; C141 5.90 7.50 18.88; C142 7.18 6.94 19.08; H143 8.69 7.28 20.68; H144 6.85 8.96 21.70; H145 4.74 8.98 20.06; H146 5.23 7.27 18.07; H147 7.67 6.22 18.43; C148 11.05 6.99 17.91; H149 11.68 6.37 17.26; H150 10.67 6.34 18.70; H151 11.67 7.78 18.32; C152 5.81 10.64 17.91; H153 5.13 9.94 17.39; H154 6.18 11.41 17.23; H155 5.19 11.15 18.66"}, "run_times": ["search for the step's paths with the learned potential PET-MAD and D3(BJ) (155 atoms): 8,644 s on 16 vCPUs (AMD EPYC).", "first guesses at the step's saddles with the learned potential PET-MAD and D3(BJ) (155 atoms): 550 s on 16 vCPUs (AMD EPYC).", "searches for saddles and their ends with a learned potential, and not DFT, 3 runs (155 atoms): 27 to 539 s each on one shared H100.", "turning groups about their bonds, with no energies: 2 s on 4 vCPUs (AMD EPYC).", "relaxations with a learned potential, and not DFT, 2 runs (150 to 155 atoms): 47 to 56 s each on one shared H100.", "checks of the proposed structures with the learned potential PET-MAD and D3(BJ), 2 runs (155 atoms): 68 to 1,492 s each on 8 vCPUs (AMD EPYC, Intel Xeon).", "r²SCAN+rVV10 relaxation in our DFT code, with the learned potential PET-MAD choosing the steps, 10 runs (126 to 155 atoms): 46 to 2,071 s each on 16 vCPUs (AMD EPYC, Intel Xeon, Intel Xeon 6975P-C).", "r²SCAN+rVV10 single point in our DFT code, with a search for lower electronic states, 13 runs (126 to 155 atoms): 105 to 464 s each on 16 vCPUs (AMD EPYC, AMD EPYC 9755, Intel Xeon, Intel Xeon 6975P-C).", "r²SCAN+rVV10 relaxation of a molecule in our DFT code, with the learned potential PET-MAD choosing the steps (29 atoms): 168 s on 16 vCPUs (Intel Xeon).", "r²SCAN+rVV10 single point of a molecule in our DFT code, with a search for lower electronic states (29 atoms): 72 s on 16 vCPUs (Intel Xeon 6975P-C).", "r²SCAN+rVV10 search for saddles and their ends in our DFT code, with the learned potential PET-MAD choosing the steps (155 atoms): 2,694 s on 16 vCPUs (AMD EPYC).", "search for the lowest product with the learned potential PET-MAD and D3(BJ) (155 atoms): 556 s on 16 vCPUs (Intel Xeon).", "r²SCAN+rVV10 relaxation of a molecule in our DFT code, with the learned potential PET-MAD choosing the steps, 2 runs (5 atoms): 16 to 44 s each on 8 vCPUs (AMD EPYC, AMD EPYC 9755).", "r²SCAN+rVV10 single point of a molecule in our DFT code, with a search for lower electronic states, 2 runs (5 atoms): 24 to 29 s each on 8 vCPUs (AMD EPYC, AMD EPYC 9755).", "rev-vdW-DF2 single point in our DFT code, with a search for lower electronic states, 2 runs (126 to 150 atoms): 72 to 156 s each on 16 vCPUs (AMD EPYC, Intel Xeon).", "RPBE single point in our DFT code, with a search for lower electronic states, 2 runs (126 to 150 atoms): 60 to 142 s each on 16 vCPUs (AMD EPYC, Intel Xeon).", "HSE06-D3(BJ) single point in our DFT code, with a search for lower electronic states (150 atoms): 984 s on 16 vCPUs (Intel Xeon).", "ωB97M-V single point in our DFT code, with a search for lower electronic states (150 atoms): 1,952 s on 16 vCPUs (AMD EPYC).", "rev-vdW-DF2 single point of a molecule in our DFT code, with a search for lower electronic states (29 atoms): 66 s on 16 vCPUs (Intel Xeon).", "RPBE single point of a molecule in our DFT code, with a search for lower electronic states (29 atoms): 36 s on 16 vCPUs (AMD EPYC).", "HSE06-D3(BJ) single point of a molecule in our DFT code, with a search for lower electronic states (29 atoms): 322 s on 16 vCPUs (Intel Xeon).", "ωB97M-V single point of a molecule in our DFT code, with a search for lower electronic states (29 atoms): 663 s on 16 vCPUs (Intel Xeon).", "rev-vdW-DF2 single point of a molecule in our DFT code, with a search for lower electronic states (5 atoms): 36 s on 8 vCPUs (AMD EPYC 9755).", "RPBE single point of a molecule in our DFT code, with a search for lower electronic states (5 atoms): 9 s on 8 vCPUs (AMD EPYC 9755).", "HSE06-D3(BJ) single point of a molecule in our DFT code, with a search for lower electronic states (5 atoms): 18 s on 8 vCPUs (AMD EPYC 9755).", "ωB97M-V single point of a molecule in our DFT code, with a search for lower electronic states (5 atoms): 80 s on 8 vCPUs (AMD EPYC 9755).", "HSE06-D3(BJ) single point in our DFT code, with a search for lower electronic states (126 atoms): 18 s on one H200.", "ωB97M-V single point in our DFT code, with a search for lower electronic states (126 atoms): 56 s on one H200.", "rev-vdW-DF2 single points on 4 structures in our DFT code, with a search for lower electronic states (155 atoms): 410 s on 16 vCPUs (Intel Xeon).", "RPBE single points on 4 structures in our DFT code, with a search for lower electronic states (155 atoms): 269 s on 16 vCPUs (AMD EPYC).", "HSE06-D3(BJ) single points on 4 structures in our DFT code, with a search for lower electronic states (155 atoms): 8,158 s on 16 vCPUs (Intel Xeon).", "ωB97M-V single points on 4 structures in our DFT code, with a search for lower electronic states (155 atoms): 10,121 s on 16 vCPUs (Intel Xeon).", "r²SCAN+rVV10 force constants by finite differences in our DFT code, 6 runs (29 to 155 atoms): 236 to 2,793 s each on 16 vCPUs (AMD EPYC, Intel Xeon).", "r²SCAN+rVV10 force constants by finite differences in our DFT code (5 atoms): 155 s on 8 vCPUs (AMD EPYC 9755)."]}